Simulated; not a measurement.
{"formula": "SrBi2Ta2O9", "space_group": "I4/mmm", "property": "barrier to an ion's migration", "of": {"ion": "Sr", "charge": 2, "mechanism": "vacancy", "path": "the easiest"}, "method": {"name": "a search for hops in the learned potential PET-MAD, which gave no path to be calculated in r²SCAN", "program": "UPET 0.3.1 and ASE 3.30", "known_error": "For doubly charged ions in crystals without moments we have compared only four barriers with measurements, which plain r²SCAN missed by 0.1 to 0.3 eV, three of them too low."}, "notes": ["Within one search, any second potential only recalculates the energies, with no atom moved, and its figures aren't given here.", "The values leave out spin–orbit coupling.", "The remaining notes are on the crystal's structure and ground state.", "A real form can lie above another if it is made at high pressure or temperature. DFT can also misrank two forms, as r²SCAN puts rutile above anatase, and hcp Co above bcc.", "With spin–orbit coupling a gap in r²SCAN is usually too narrow, so it needn't be nearer the real one than the gap without."], "structure": {"cell": {"a": 3.905, "c": 24.673}, "sites": [["Sr", "2a", 0, 0, 0], ["Bi", "4e", 0, 0, 0.2005], ["Ta", "4e", 0, 0, 0.4138], ["O", "2b", 0, 0, 0.5], ["O", "4d", 0, 0.5, 0.25], ["O", "4e", 0, 0, 0.3377], ["O", "8g", 0, 0.5, 0.0774]], "relaxed_in": "r²SCAN", "starting_structure": "a calculated one from the Materials Project"}, "values": {"barrier_eV": null}, "ground_state": {"method": "r²SCAN", "program": "dft", "energy_above_hull_meV_per_atom": 21, "magnetic_order": "none"}, "notes_on_the_results": {"notes": ["No barrier is given, since the perfect crystal is unstable in the learned potential PET-MAD: relaxed from small random shifts, its atoms end up to 0.4 Å from their sites, and its energy falls by 12 meV per atom, which is too far for the search to follow hops between those sites. That rests on structures that the potential relaxed and DFT didn't.", "The remaining notes are on the crystal's structure and ground state.", "The crystal lies 21 meV per atom above another structure of this formula, a measured one (COD 1525918) in space group Cmc2_1.", "Without spin–orbit coupling, a wide gap in r²SCAN of an oxide of Bi is typically within about 10% of the measured edge of absorption."]}, "run_times": {"this_property": ["The learned potential PET-MAD, relaxations and nudged elastic bands for a vacancy's hops, unfinished (125 atoms): 61 s on 16 vCPUs (AMD EPYC)."]}}